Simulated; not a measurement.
{"formula": "BiScO3", "space_group": "R3c", "property": "point defect", "of": {"defect": "Bi on Sc's site"}, "method": {"name": "HSE06 supercell at one k-point, with the atoms held where r²SCAN left them after a search in PBEsol, and corrected for its size", "program": "VASP 6.6.1, with our DFT code for the band gap and the permittivities, and pydefect 0.10.1 for the correction"}, "notes": ["Charges from +2 to −4 were calculated, in a supercell of 60 atoms whose images lie 10.0 Å apart. There, at one mean-value k-point, away from Γ, VASP relaxed 27 defect structures with PBEsol, and then, with r²SCAN, the best at each charge that the defect held. A relaxation stops, often at its first step in the second functional, once it is predicted to gain under 4 meV more in the first or 8 meV in the second, and that gain is counted. One that runs out of steps may have up to 50 meV left. The size correction (after Kumagai and Oba) uses a static permittivity of 26 to 40 by axis.", "Only the nearest neighbours are listed, so longer bonds may be left out.", "In such a compound of Bi, HSE06's gap may be too wide as well as too narrow, and the levels' depths err with it.", "The remaining notes are on the crystal's structure and ground state.", "With spin–orbit coupling a gap in r²SCAN is usually too narrow, so it needn't be nearer the real one than the gap without."], "caution": "Some of these results are doubtful; see the notes after them.", "structure": {"cell": {"a": 5.756, "c": 14.423}, "sites": [["Bi", "6a", 0, 0, 0], ["Sc", "6a", 0, 0, 0.2148], ["O", "18b", 0.1013, 0.359, 0.2772]], "relaxed_in": "r²SCAN", "starting_structure": "a calculated one from the Materials Project"}, "values": {"host_band_gap_eV": 4.29, "stable_charges": null, "transition_levels": [{"charges": "+2/0", "above_valence_band_eV": 1.63, "below_conduction_band_eV": 2.65}, {"charges": "0/-2", "above_valence_band_eV": null, "below_conduction_band_eV": null}, {"charges": "-2/-4", "above_valence_band_eV": null, "below_conduction_band_eV": null}]}, "ground_state": {"method": "r²SCAN", "program": "our DFT code", "energy_above_hull_meV_per_atom": 27, "magnetic_order": "none"}, "notes_on_the_results": {"notes": ["VASP then ran HSE06 on seven of the defect's structures and on the perfect cell, with the atoms held. Those are the states that were stable in r²SCAN or might become so, and the hybrid hasn't tested any other charge. The valence-band top is the perfect cell's highest level, moved by r²SCAN's step from its k-point to the true top, and the gap of 4.3 eV is HSE06's by our DFT code. These values leave out spin–orbit coupling, which narrows the ground state's gap by 0.46 eV.", "The study in r²SCAN has these doubts. At a charge of −2, but for the move of the conduction-band bottom to HSE06's, electrons are bound hardly more deeply than in the perfect crystal, if at all, and may lie on the host. So that charge isn't counted. At a charge of −4, but for the move of the conduction-band bottom to HSE06's, electrons are bound hardly more deeply than in the perfect crystal, if at all, and may lie on the host. So that charge isn't counted. Whether a charge more negative than 0 is stable isn't known, since that turns on an energy that this method can't give. The hybrid ran only on its structures, so a level beside a charge of −2 and −4 isn't settled here either.", "As the Fermi level rises through the gap, the defect's charge seems to go from +2 to 0, then −2, then −4. (+2/0) lies 1.63 eV above the valence-band top and 2.65 eV below the conduction-band bottom. It takes more than one electron at once (negative U), and there the charge +1 lies 0.23 eV higher. (0/−2) isn't settled, and came out 3.57 eV above the valence-band top and 0.72 eV below the conduction-band bottom. It takes more than one electron at once (negative U), and there the charge −1 lies 0.46 eV higher. (−2/−4) isn't settled, and came out 3.75 eV above the valence-band top and 0.54 eV below the conduction-band bottom. It takes more than one electron at once (negative U), and there the charge −3 lies 0.26 eV higher.", "Counting from the valence-band top, the study from r²SCAN's energies, in the same gap, has (+2/0) at 1.60 eV; (0/−2) at 3.49 eV; (−2/−4) at 3.73 eV. Not all of that study's levels are settled.", "At a charge of +2, it has 6 O at 2.08 to 2.14 Å, where Sc had 6 O at 2.05 to 2.19 Å. At a charge of 0, it has 6 O at 2.29 to 2.33 Å, where Sc had 6 O at 2.05 to 2.19 Å. At a charge of −2, it has 6 O at 2.26 to 2.64 Å, where Sc had 6 O at 2.05 to 2.19 Å, and lies 0.4 Å off the site. At a charge of −4, it has 5 O at 2.28 to 2.77 Å, where Sc had 6 O at 2.05 to 2.19 Å (of which 1 O is now 2.98 Å away), and lies 0.6 Å off the site, and one O atom has moved 0.8 Å away from the defect's site.", "Another form of this crystal is 2 meV per atom lower, so this one may be unstable to a distortion that this supercell can't hold.", "The remaining notes are on the crystal's structure and ground state.", "Without spin–orbit coupling, a wide gap in r²SCAN of an oxide of Bi is typically within about 10% of the measured edge of absorption."], "on_the_method": {"known_error": "This sort of defect wasn't checked systematically, but donors' levels deeper than 0.1 eV were 0.3 eV from measured ones on average, and anion vacancies' 0.5 eV."}}, "run_times": {"this_property": ["Our DFT code, r²SCAN single point (10 atoms, 4×4×4 k-mesh): 10 s on 4 vCPUs (Intel Xeon).", "Our DFT code, HSE06 single point with band energies (10 atoms, 50 k-points, bands at 4 k-points): 23 s on 16 vCPUs (AMD EPYC).", "Our DFT code, r²SCAN single point with band energies (10 atoms, 5×5×5 k-mesh, bands at 4 k-points): 6 s on 4 vCPUs (AMD EPYC 9R45).", "Our DFT code, r²SCAN DFPT Γ-point phonons, permittivity and Born charges with their ground state (10 atoms, 4×4×4 k-mesh, further k-points of its own for the field's response): 18 s on 16 vCPUs (AMD EPYC).", "pydefect, finite-size charge corrections, 34 runs: 2 to 3 s each on 4 vCPUs, summing to 71 s.", "Its runs, timed or not, include those on the perfect crystal, and the semilocal search for the defect's structures."]}}